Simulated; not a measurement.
{"formula": "Dy2(SO3)2(SO4)·2H2O", "space_group": "C2/c", "property": "band gap under pressure", "method": {"name": "r²SCAN, from cells of slightly less and more volume with the shape and atoms relaxed, at 0 K", "program": "our DFT code", "known_error": "In our tests of r²SCAN on nine mostly stiff crystals without moments, the gap's dE/d ln V was on average 1.0 eV from the measured one and its dE/dP 7 meV per GPa, though a soft crystal's error per GPa can be many times that; none of those tests used our PAW files with 4f in the core."}, "notes": ["With 4f held in the core, the band edges are those of the other electrons, and the real crystal may have a 4f level between them.", "The remaining notes are on the crystal's structure and ground state.", "Dy is calculated as trivalent, with its 4f electrons held in the core, so their moment and levels are left out. Its PAW file is pslibrary's, regenerated with an added f projector that was set by agreement with VASP.", "The gap in r²SCAN is usually too narrow, but the 4f levels that are left out, above all Pr's and Tb's, can really lie inside a wide gap, and make the real one narrower still."], "structure": {"cell": {"a": 11.633, "b": 6.763, "c": 12.727, "beta": 102.31}, "sites": [["Dy", "8f", 0.1998, 0.0121, 0.1746], ["H", "8f", 0.0079, 0.3054, 0.3596], ["H", "8f", 0.0499, 0.1032, 0.4113], ["S", "4e", 0, 0.6669, 0.25], ["S", "8f", 0.2205, 0.4775, 0.576], ["O", "8f", 0.0204, 0.1781, 0.1214], ["O", "8f", 0.0432, 0.2086, 0.6718], ["O", "8f", 0.0953, 0.4655, 0.807], ["O", "8f", 0.1881, 0.0034, 0.4932], ["O", "8f", 0.2282, 0.1877, 0.3419], ["O", "8f", 0.2441, 0.3471, 0.1556]], "relaxed_in": "r²SCAN", "starting_structure": "a measured one from the Crystallography Open Database"}, "values": {"gap_slope_with_pressure_meV_per_GPa": 26.3, "gap_slope_with_log_volume_eV": -1.63, "least_direct_gap_slope_with_log_volume_eV": -1.78, "hydrostatic_bulk_modulus_GPa": 62.2}, "ground_state": {"method": "r²SCAN", "program": "our DFT code", "energy_above_hull_meV_per_atom": 29, "band_gap_eV": 5.67, "magnetic_order_without_4f_moments": "none"}, "notes_on_the_results": {"notes": ["With 2% less and more volume (steps of 0.02 in ln V), and the shape and atoms relaxed, the pressure changes by +1.30 and −1.19 GPa, which is a bulk modulus of 62.2 GPa. Each 1% of volume changes a by 0.31%, b by 0.26% and c by 0.33%, and the angles too.", "The r²SCAN gap changes by +31 meV when squeezed and by −34 meV when stretched, so dE/d ln V is −1.63 eV and dE/dP is 26.3 meV per GPa.", "The least direct gap changes by +33 meV when squeezed and by −38 meV when stretched, so its dE/d ln V is −1.78 eV and its dE/dP is 28.6 meV per GPa."]}, "run_times": {"this_property": ["Our DFT code, r²SCAN relaxation in a fixed cell, 9 runs (42 atoms, 96 k-points): from 27 s (2 steps) to 3.2 min (8 steps) on 16 vCPUs, summing to 10 min.", "Our DFT code, r²SCAN single point with band energies, 3 runs (42 atoms, 24 k-points): from 15 s (bands at 35 k-points) to 20 s (bands at 45 k-points) on 16 vCPUs (AMD EPYC), summing to 52 s.", "Together these used 3.0 vCPU-hours."]}}